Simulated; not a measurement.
{"film": "Mo", "face": "Mo(110)", "precursor": "MoCl5", "co_reactants": ["B2H6"], "about": "A calculated cycle of thermal atomic layer deposition (ALD), in growth on one face of the film itself, so it says nothing of nucleation on another material. Its values are calculated, and use a measurement only where they say so. The precursor and the process may never have been tried, and volatility wasn't calculated. * marks an adsorbed species, (g) a gas and (s) a solid. Formulas show which atoms are joined, and no multiple bonds.", "caveat": "In rev-vdW-DF2's tests of this slab with Cl, CO and an adatom, a finer k-mesh than the energies' moved an energy of adsorption by up to 0.03 eV (1.5%), a wider cell (where the site was the same) by 0.02 eV (0.8%), and more held layers by 0.02 eV (0.9%), where the percentages are of those energies' mean size.", "series": ["Thermal ALD on Mo(110) with B2H6, in which the metal's precursor changes", "Thermal ALD on Mo(110) from MoCl5, in which the co-reactant changes", "Thermal ALD from MoCl5 and B2H6, in which the film or its face changes"], "conditions": "MoCl5 at 10 Pa for 2 s, then B2H6 at 100 Pa for 10 s, each followed by 5 s in vacuum. Single BH3 units are in equilibrium with larger molecules, which are taken to land as such units with no barrier.", "method": {"slab": "The slab was cut from the crystal at rev-vdW-DF2's lattice (a = 3.149 Å), and is 6.7 Å thick, with its lowest 50% of atoms held.", "dft": "Plane-wave PAW DFT in our DFT code. Each adsorbed fragment and each step was calculated alone on a slab about 11 to 14 Å wide. Learned potentials proposed poses and paths, and rev-vdW-DF2 gave the structures and the adsorbates' harmonic vibrations. r²SCAN+rVV10, optB88-vdW and RPBE are single points on those. optB88-vdW is close kin to rev-vdW-DF2, so their agreement shows little. RPBE has no dispersion, and can leave a molecule unbound on those structures, which acts as a false barrier to its landing, so its kinetics means little for bulky precursors.", "network": "The steps were listed by rule: the loss of each ligand, the scissions of small fragments, chosen transfers of H and of ligands, and the ways to volatile products. A step outside that list may be faster. A metal complex or silane that any of our cycles doses is taken only in the pose in which it lands, even where a step makes it on the face. Some have a form that is lower by 0.2 to about 2 eV, so such a step can be far too slow.", "rates": "Harmonic transition-state theory, on the adsorbates' own modes less a saddle's lowest, with those under 50 cm⁻¹ raised to that, and ideal gases with their full entropy. There's no tunnelling, and equivalent paths count once. Diffusion and a molecule's landing in its adsorbed state are assumed to have no barrier. An atom joins or leaves a solid, with no barrier, as a bare adatom. On a flat face a lone one usually lies well above the solid, so the last ligand may leave more easily at a real step or island. A metal atom can also do so with one of the face's O, as at a kink, and in a further run with one halogen. Either can give etching, which may or may not be real. Where DFT's layers of a compound film's own elements, or of Al or Zn, gather into islands, atoms also pass straight between those and the solids, which can speed etching as well as growth, though a step's values are a lone adatom's. Other atoms first have to leave theirs.", "simulation": "Our own mean-field rate equations, with 15 sites a nm² and nothing fitted to measurements, ran from the clean face for up to 100 cycles. Residues can go on building up for thousands, so even a growth that isn't marked as still changing may later fall, or stop. By-products never return, one with a metal, Si or B but no C or H leaves no faster than its vapour pressure in that functional allows (where it isn't also a reactant, and the calculated solids and 100 Pa of O2 can make it up; RPBE's is often many powers of ten above the others', and can give false etching), and the face keeps its structure. In a cycle, residues stay on top and block the face, and a solid that their chemical potentials favour is only noted. The precursor was also run by itself, on the steps that all its cycles on this face share, and once more with its metal's carbides, nitrides, oxides and phosphides free to grow and one atomic layer of the film within reach. Any carbon of its own can also become graphite, with no barrier, in a third such run, and in no other. In those three its own O, and its N except on a nitride, are crowded as its other fragments are. No other solid has a surface of its own, so the model can miss the growth of an oxide that ends a real window. The cycles ended sooner only where they repeated exactly, or were very slow to integrate. Any others are marked as still changing if their deposit varied by over 5% plus 0.005 atoms a nm² in the last 30, unless they swing. A swing's mean can depend on the time steps. Si or B that nothing takes up stays adsorbed, so its dose limits itself by assumption. Bare foreign adatoms that are under 1e-20 a site name no solid, unless the face also holds islands of them, or bare carbon chains.", "crowding": "A fragment's binding weakens as in DFT's layers of it, or of one with the same two or more atoms other than H, and steeply beyond the densest, which a small cell can make too sharp for a large ligand. Any other, and NH3, is raised by the layer's spreading pressure times its van der Waals footprint, and if it's volatile by at most its binding. Any attraction in DFT's layers is left out, unless single atoms gather into islands. A gas with a calculated vapour pressure counts as volatile above 1e-4 Pa, a sharp switch that can itself start or stop the growth. Only this cycle's own layers lend their curves, so another cycle on this face may crowd the same fragment differently. A molecule that may lie on top of the layer takes almost no room, so one that evaporates slowly can pile up past a layer. A metal complex's saddle is raised as its reactants are, and any other by the mean of its two sides. There are no hydrogen bonds between unlike species, so NH3 and H2O are hindered too much. In 5678 of our rev-vdW-DF2 calculations of a fragment or a saddle in a layer of another, made after this rule was chosen, the mean rise was 0.52 eV, and 0.80 eV by this rule, whose mean error was 0.50 eV (77% of the rises' mean size). 40% of those layers were of O, CO, Cl or F, and 75% on pure metals. A full layer can jam, since a step's products need their whole size in it, which can give a false lack of growth. Growth can be very sensitive to those sizes: making one residue 7% smaller cut one cycle's a hundredfold, and giving fragments that differ only in H their own sizes, in place of one, moved some onsets by over 200 K, in several functionals alike. The model also assumes that H crowds only H, that bare metal atoms crowd only each other, that a co-reactant's own O, N, halogen, Si, B, Al or Zn species crowd only each other (but for O beside a halide or oxide precursor), and that all the rest crowd each other. In DFT's layers those groups do crowd each other. The assumption stands in for a real layer's defects and for reactions on top of it, so the groups' amounts can add up to more than a real face holds. One further run has a single group. B with one or two H or halogens and no layer of its own is assumed to be crowded as B is, since by its footprint a full layer of B could never leave."}, "checks_against_measurements": ["This model missed our pass mark against published processes (70% of each outcome right, and temperatures within 50 K, better than guessing their median and 75% in order). So did an earlier version, whose cases guided its changes. It ran at its own doses, on flat faces, and is fitted to no case, but wasn't built blind to any. Growth counted, self-limited or not, at any temperature that the paper tried, unless one foreign solid stayed favoured. The figures are rev-vdW-DF2's. Its new cases are too few for a pass. Of 6 processes that grew the metal, it grew it in 3, but all of those are just old cases with one more dose. In 6 that grew an oxide or a nitride, it grew no metal, but nothing else either. For 7 precursors, its temperatures of decomposition were a mean 219 K from the published ones (42% of the absolute temperature; +162 K with its sign), or 120 K (23%; +40 K) if their carbon can become graphite, against 85 K for guessing their median. Many of the published ones are only upper bounds, and one is disputed. On the old cases, which are no test of the changes, it grew the metal in 19 of the 24 that did (RPBE in 4, and rev-vdW-DF2 in 2 if every adsorbate crowds every other), and wrongly in 3 of the 11 that didn't. It was off by 78 K (16%; +58 K) in 18 lowest reported temperatures of growth, against 47 K for guessing, and by 267 K (50%; +255 K) in 8 of decomposition, or 126 K (24%; +37 K) with graphite, against 86 K. Temperatures outside 50 to 650 °C count as those ends, and without graphite 9 of the 15 precursors didn't decompose below 650 °C. Most of the processes that grew the metal burn the ligands of Ru, Rh or Ir, and none confirms the model's growth from a chloride, or of a silicide or an aluminide.", "Against the tabulated enthalpies of 26 whole reactions of 12 precursors (halides, carbonyls and RuO₄), for each molecule of precursor, the mean absolute error was 1.57 eV (47% of the mean size) in rev-vdW-DF2, 1.59 (47%) in r²SCAN+rVV10, 1.94 (57%) in optB88-vdW and 1.76 (52%) in RPBE. Every one was too far uphill in every method, so the methods' spread doesn't show this error. VASP repeated three of them in all but RPBE, and was a further 0.05 to 0.36 eV uphill (2% to 13% of the error). In rev-vdW-DF2, 93 differences between them of over 0.3 eV (5.1 on average) were 15% off, and 95% had the right sign. So rev-vdW-DF2 missed our pass mark (0.5 eV and 15%). For 3 that burn two precursors' ligands, the mean absolute error was 5.53 eV (8.9% of the mean size) in rev-vdW-DF2, 4.46 (7.1%) in r²SCAN+rVV10, 5.67 (9.1%) in optB88-vdW and 4.88 (7.8%) in RPBE. So rev-vdW-DF2 missed our pass mark (the same).", "Against 15 barriers of small molecules on Ru, Rh, Ir and NiAl, derived from measurements (three are those of functionals that match molecular beams, one of them RPBE), the mean absolute error was 0.41 eV (46% of the mean size) in rev-vdW-DF2, 0.50 (55%) in r²SCAN+rVV10, 0.35 (39%) in optB88-vdW and 0.16 (18%) in RPBE. On average rev-vdW-DF2 put the 7 from the gas 0.56 eV (77%) too low, the 5 splittings on the surface 0.29 eV (31%) too low and the 3 recombinations 0.28 eV (22%) too high. In rev-vdW-DF2, 29 differences between them of over 0.2 eV (0.87 on average) were 58% off, and 86% had the right sign. So rev-vdW-DF2 missed our pass mark (0.2 eV and 25%, with differences under 50% off and 85% right in sign). RPBE met it. Trends between faces are barely tested. No measured case had a halogen, a precursor or a large ligand, or was on Mo or a silicide.", "Against 9 binding energies of H, O and small molecules on Ru, Rh and Ir, derived from measurements, the mean absolute error was 0.33 eV (29% of the mean size) in rev-vdW-DF2, 0.49 (43%) in r²SCAN+rVV10, 0.33 (29%) in optB88-vdW and 0.29 (25%) in RPBE. In rev-vdW-DF2, all of them were too strong. RPBE's error is mostly that of NH₃ and two alkanes, which it binds too weakly or not at all. In rev-vdW-DF2, 7 differences between them of over 0.2 eV (0.61 on average) were 25% off, and 100% had the right sign. So rev-vdW-DF2 missed our pass mark (0.2 eV and 25%, with differences under 50% off and 85% right in sign). Trends between faces are barely tested. No measured case had a halogen, a precursor or a large ligand, or was on Mo or a compound."], "this_network": {"fragments": 21, "steps": {"with a saddle": 16, "with no saddle on their lowest proposed path": 2, "with an estimated top": 4, "dropped, since a fragment of theirs falls apart by itself": 3, "left out for want of a value": 2}, "layers": 4, "left_out": ["MoCl* + H* → Mo* + HCl*", "BH3* + Cl* → BH2* + HCl*"]}, "how_steps_are_given": "Each functional's list is the reaction energy and the barrier (electronic, in eV), and log10 of the rate constant per second at 200, 300 and 400 °C. All are for the bare face, and count from reactants that lie apart, so crowding changes them. A rate is the constant times each reactant's coverage, and a landing's is for one site at its dose's pressure. The bonds and the prefactor are rev-vdW-DF2's, and the prefactor goes with the electronic barrier at 300 °C. The lists of fastest steps rank only scissions, chosen transfers and desorption, and not additions or most other reverse steps, which may be faster.", "cycle": {"simulation": "rev-vdW-DF2's at 350 °C", "outcome": "self-limited growth", "its last cycle's balance for each Mo atom, to two figures, without traces but with side reactions, which an endless supply of gas can make huge": "56 MoCl5(g) + 3 B2H6(g) + 0.76 BH3(g) → Mo(s) + 55 MoCl4(g) + 6.7 BCl3(g) + 0.15 BHCl2(g) + 20 Cl2(g) + 10 H2(g)", "doubt": "For its gases to leave at 350 °C, the model's crowding has to weaken their binding: MoCl4's by at least 3.3 eV and Cl2's by at least 3.8 eV. On a real face they may stay, or react in another way.", "route": "One closed route along that cycle's net flows, for one unit of Mo. Others run beside it, so its net reaction needn't be the balance.", "net": {"reaction": "MoCl5(g) + 5/6 B2H6(g) → Mo(s) + 5/3 BCl3(g) + 5/2 H2(g)", "electronic energy, and free energy at 200, 300 and 400 °C with each gas at 1 bar, in eV": {"rev-vdW-DF2": [-1.65, -3.19, -3.44, -3.7], "r²SCAN+rVV10": [-1.45, -2.98, -3.24, -3.49], "optB88-vdW": [-1.41, -2.94, -3.2, -3.45], "RPBE": [-1.46, -2.99, -3.24, -3.5]}, "agreement": "The functionals agree on the sign at 300 °C, where they differ by up to 0.24 eV, or 7% of its mean size.", "by_other_methods": {"about": "Enthalpy at 298 K, partly from measurement. The gases and the solid's free atoms are in each method, in Gaussians, with rev-vdW-DF2's vibrations. The atoms condense by their elements' measured enthalpies of sublimation (CRC Handbook, 2000), and a compound forms from its elements in rev-vdW-DF2. It has no spin–orbit coupling, whose lowering of a heavy atom would put deposition further downhill. No rate or simulation uses it. Against the tabulated enthalpies of 12 reductions of gaseous halides and oxides by H₂, the mean absolute error was 0.46 eV (20% of the mean size) in ωB97M-V, 0.55 (23%) in ωB97M(2) and 0.35 (15%) in CCSD(T). So ωB97M-V missed our pass mark (0.5 eV and 15%). On the 26 reactions by which the slabs' methods were checked, the mean absolute error was 0.72 eV (21% of the mean size) in ωB97M-V, 0.85 (25%) in ωB97M(2) and 0.32 (9.4%) in CCSD(T). On the 3 that burn ligands, the mean absolute error was 1.68 eV (2.7% of the mean size) in ωB97M-V, 1.68 (2.7%) in ωB97M(2) and 0.32 (2.1%) in CCSD(T) (on the 1 that gave a value). No scored case had Rh or Ir.", "enthalpy_at_25_°C_eV": {"CCSD(T)": -3.39, "ωB97M-V": -3.5, "ωB97M(2)": -3.01}}}, "doses": [{"dose": "MoCl5", "sum": "MoCl5(g) + 5/3 B* → Mo(s) + 5/3 BCl3(g)", "steps": [{"step": "MoCl5(g) → MoCl5*", "rev-vdW-DF2": [-6.33, 0.0, 3.7, 3.6, 3.6], "r²SCAN+rVV10": [-6.95, 0.0, 3.7, 3.6, 3.6], "optB88-vdW": [-6.17, 0.0, 3.7, 3.6, 3.6], "RPBE": [-4.09, 0.0, 3.7, 3.6, 3.6]}, {"step": "MoCl5* → MoCl2* + 3 Cl*, with no saddle by assumption", "note": "Many starts of MoCl5* fell apart as they relaxed on the learned potential PET-MAD, so the simulation lets it split and rejoin with no saddle, beside any path that has one. DFT didn't test that.", "reaction_energy_eV": {"rev-vdW-DF2": -2.35, "r²SCAN+rVV10": -2.27, "optB88-vdW": -2.41, "RPBE": -2.51}}, {"step": "MoCl2* → MoCl* + Cl*", "rev-vdW-DF2": [0.04, 0.38, 8.8, 9.5, 10.0], "r²SCAN+rVV10": [-0.01, 0.35, 9.1, 9.8, 10.2], "optB88-vdW": [0.06, 0.4, 8.6, 9.3, 9.9], "RPBE": [0.11, 0.49, 7.7, 8.6, 9.2], "bonds_at_the_saddle": "Mo–Cl 2.88 Å", "log10_prefactor": 12.8}, {"step": "MoCl* → Mo* + Cl*", "rev-vdW-DF2": [-0.3, 0.09, 11.7, 11.9, 12.0], "r²SCAN+rVV10": [-0.32, 0.08, 11.8, 12.0, 12.1], "optB88-vdW": [-0.28, 0.09, 11.7, 11.9, 12.0], "RPBE": [-0.19, 0.14, 11.2, 11.5, 11.6], "bonds_at_the_saddle": "Mo–Cl 2.72 Å", "log10_prefactor": 12.7}, {"step": "Cl* + B* → BCl*", "times": "5/3", "rev-vdW-DF2": [0.71, 1.08, 1.5, 3.5, 4.9], "r²SCAN+rVV10": [0.87, 1.18, 0.4, 2.6, 4.2], "optB88-vdW": [0.68, 1.11, 1.2, 3.3, 4.7], "RPBE": [0.43, 1.07, 1.7, 3.6, 5.0], "bonds_at_the_saddle": "B–Cl 2.20 Å", "log10_prefactor": 13.0}, {"step": "BCl* + Cl* → BCl2*", "times": "5/3", "rev-vdW-DF2": [1.14, 1.2, -0.2, 2.0, 3.5], "r²SCAN+rVV10": [1.24, 1.3, -1.3, 1.1, 2.8], "optB88-vdW": [1.17, 1.22, -0.5, 1.8, 3.4], "RPBE": [1.27, 1.33, -1.6, 0.9, 2.6], "bonds_at_the_saddle": "B–Cl 2.18 Å", "log10_prefactor": 12.5}, {"step": "BCl2* + Cl* → BCl3*", "times": "5/3", "rev-vdW-DF2": [0.98, 1.06, 1.7, 3.7, 5.1], "r²SCAN+rVV10": [1.07, 1.15, 0.8, 2.9, 4.4], "optB88-vdW": [0.96, 1.04, 2.0, 3.9, 5.2], "RPBE": [0.86, 0.97, 2.7, 4.5, 5.8], "bonds_at_the_saddle": "Cl–B 2.14 Å", "log10_prefactor": 13.0}, {"step": "BCl3* → BCl3(g)", "times": "5/3", "rev-vdW-DF2": [2.15, 2.15, -5.8, -1.9, 0.7], "r²SCAN+rVV10": [2.38, 2.38, -8.2, -4.0, -1.0], "optB88-vdW": [2.1, 2.1, -5.2, -1.5, 1.1], "RPBE": [0.96, 0.96, 6.9, 8.5, 9.6], "log10_prefactor": 17.0}, {"step": "Mo* → Mo(s)", "reaction_energy_eV": {"rev-vdW-DF2": -1.12, "r²SCAN+rVV10": -1.18, "optB88-vdW": -1.03, "RPBE": -0.99}}]}, {"dose": "B2H6", "sum": "5/6 B2H6(g) → 5/2 H2(g) + 5/3 B*", "steps": [{"step": "B2H6(g) → 2 BH3*", "times": "5/6", "rev-vdW-DF2": [-3.9, 0.0, 5.2, 5.1, 5.1], "r²SCAN+rVV10": [-4.21, 0.0, 5.2, 5.1, 5.1], "optB88-vdW": [-3.69, 0.0, 5.2, 5.1, 5.1], "RPBE": [-2.94, 0.0, 5.2, 5.1, 5.1]}, {"step": "BH3* → BH2* + H*", "times": "5/3", "rev-vdW-DF2": [-0.2, 0.4, 10.1, 10.7, 11.2], "r²SCAN+rVV10": [-0.29, 0.36, 10.5, 11.1, 11.5], "optB88-vdW": [-0.17, 0.42, 9.8, 10.5, 11.0], "RPBE": [-0.19, 0.35, 10.6, 11.1, 11.5], "bonds_at_the_saddle": "B–H 1.78 Å", "log10_prefactor": 14.2}, {"step": "BH2* → BH* + H*", "times": "5/3", "rev-vdW-DF2": [0.1, 0.41, 9.3, 10.0, 10.5], "r²SCAN+rVV10": [0.04, 0.4, 9.4, 10.1, 10.5], "optB88-vdW": [0.12, 0.42, 9.2, 9.9, 10.4], "RPBE": [0.12, 0.38, 9.6, 10.3, 10.7], "bonds_at_the_saddle": "B–H 1.79 Å", "log10_prefactor": 13.6}, {"step": "BH* → B* + H*", "times": "5/3", "rev-vdW-DF2": [-0.02, 0.42, 8.9, 9.6, 10.1], "r²SCAN+rVV10": [-0.08, 0.39, 9.2, 9.9, 10.3], "optB88-vdW": [0.0, 0.47, 8.4, 9.2, 9.7], "RPBE": [0.01, 0.44, 8.7, 9.4, 9.9], "bonds_at_the_saddle": "B–H 1.79 Å", "log10_prefactor": 13.3}, {"step": "2 H* → H2*, with no saddle by assumption", "times": "5/2", "note": "Many starts of H2* fell apart as they relaxed on the learned potential PET-MAD, so the simulation lets it split and rejoin with no saddle, beside any path that has one. DFT didn't test that.", "reaction_energy_eV": {"rev-vdW-DF2": 1.01, "r²SCAN+rVV10": 1.13, "optB88-vdW": 0.99, "RPBE": 0.95}}, {"step": "H2* → H2(g)", "times": "5/2", "rev-vdW-DF2": [0.4, 0.4, 10.5, 11.1, 11.6], "r²SCAN+rVV10": [0.49, 0.49, 9.5, 10.3, 10.9], "optB88-vdW": [0.35, 0.35, 11.0, 11.6, 11.9], "RPBE": [0.21, 0.21, 12.6, 12.8, 13.0], "log10_prefactor": 14.7}]}]}, "competing_reactions": {"fastest_steps_of_each_reactant_and_ligand": {"MoCl5*": [{"step": "MoCl5* → MoCl2* + 3 Cl*, with no saddle by assumption", "values": "as above"}, {"step": "MoCl5* → MoCl4* + Cl*", "note": "Its top isn't a converged saddle, but is held where a learned potential's was. In DFT further bonds parted beyond its top.", "rev-vdW-DF2": [-1.35, 0.0, 12.5, 12.5, 12.4], "r²SCAN+rVV10": [-1.32, 0.11, 11.2, 11.4, 11.5], "optB88-vdW": [-1.41, 0.0, 13.0, 12.9, 12.8], "RPBE": [-1.34, 0.0, 13.0, 13.0, 12.9], "log10_prefactor": 12.5}, {"step": "MoCl5* + B* → MoCl4* + BCl*", "note": "Its top isn't a converged saddle, but is held where a learned potential's was.", "rev-vdW-DF2": [-0.64, 6.0, 7.3, 8.2], "r²SCAN+rVV10": [-0.46, 0.86, 4.2, 5.8, 6.9], "optB88-vdW": [-0.73, 0.68, 6.1, 7.4, 8.2], "RPBE": [-0.9, 0.73, 5.6, 6.9, 7.9], "log10_prefactor": 13.3}, {"step": "MoCl5* → MoCl5(g)", "rev-vdW-DF2": [6.33, 6.33, -48.5, -36.9, -28.8], "r²SCAN+rVV10": [6.95, 6.95, -55.1, -42.4, -33.4], "optB88-vdW": [6.17, 6.17, -46.8, -35.5, -27.6], "RPBE": [4.09, 4.09, -24.6, -17.2, -12.0], "log10_prefactor": 18.7}], "BH3*": [{"step": "BH3* → BH2* + H*", "values": "as above"}, {"step": "BH3* → BH3(g)", "rev-vdW-DF2": [2.97, 2.97, -14.5, -9.0, -5.2], "r²SCAN+rVV10": [3.18, 3.18, -16.7, -10.9, -6.8], "optB88-vdW": [2.81, 2.81, -12.8, -7.6, -4.0], "RPBE": [2.44, 2.44, -8.8, -4.4, -1.3], "log10_prefactor": 17.1}]}, "the_precursor_alone": {"about": "One dose and purge of the precursor on the clean face at 400 °C, in rev-vdW-DF2's simulation.", "gases_given_off_less_taken_up_per_nm2": {"MoCl5(g)": -460, "MoCl4(g)": 460, "Cl2(g)": 230, "Cl(g)": 0.0086}, "left_on_each_nm2": {"Cl*": 11}, "doubt": "For its gases to leave at 400 °C, the model's crowding has to weaken their binding: MoCl4's by at least 3.1 eV and Cl2's by at least 3.7 eV. On a real face they may stay, or react in another way.", "one_of_its_routes": "MoCl5(g) → MoCl4(g) + 1/2 Cl2(g)", "steps": [{"step": "MoCl5(g) → MoCl5*", "values": "as above"}, {"step": "MoCl5* → MoCl4* + Cl*", "values": "as above"}, {"step": "MoCl4* → MoCl4(g)", "rev-vdW-DF2": [5.74, 5.74, -42.1, -31.6, -24.3], "r²SCAN+rVV10": [5.91, 5.91, -43.9, -33.1, -25.5], "optB88-vdW": [5.64, 5.64, -41.0, -30.7, -23.5], "RPBE": [3.59, 3.59, -19.2, -12.7, -8.2], "log10_prefactor": 18.9}, {"step": "2 Cl* → Cl2(g)", "times": "1/2", "note": "No minimum was found for Cl2*, whose pieces stand for it.", "rev-vdW-DF2": [6.01, 6.01, -47.2, -36.2, -28.5], "r²SCAN+rVV10": [6.52, 6.52, -52.7, -40.7, -32.3], "optB88-vdW": [6.01, 6.01, -47.2, -36.2, -28.5], "RPBE": [5.07, 5.07, -37.2, -28.0, -21.5], "log10_prefactor": 16.6}]}, "by_thermodynamics": {"about": "Each reactant's most favourable overall reaction by itself or with the film, whatever its rate, among the calculated solids and this network's gases, by rev-vdW-DF2's free energy at 300 °C.", "MoCl5": {"reaction": "3/2 Mo(s) + MoCl5(g) → 5/2 MoCl2(s)", "electronic energy, and free energy at 200, 300 and 400 °C with each gas at 1 bar, in eV": {"rev-vdW-DF2": [-3.11, -1.89, -1.65, -1.41], "r²SCAN+rVV10": [-3.41, -2.19, -1.95, -1.71], "optB88-vdW": [-3.35, -2.12, -1.88, -1.64], "RPBE": [-1.74, -0.52, -0.28, -0.04]}, "agreement": "The functionals agree on the sign at 300 °C, where they differ by up to 1.67 eV, or 116% of its mean size."}, "B2H6": {"reaction": "2 Mo(s) + B2H6(g) → 2 MoB(s) + 3 H2(g)", "electronic energy, and free energy at 200, 300 and 400 °C with each gas at 1 bar, in eV": {"rev-vdW-DF2": [-2.15, -3.48, -3.68, -3.89], "r²SCAN+rVV10": [-2.09, -3.41, -3.61, -3.82], "optB88-vdW": [-1.77, -3.1, -3.3, -3.51], "RPBE": [-1.76, -3.09, -3.29, -3.5]}, "agreement": "The functionals agree on the sign at 300 °C, where they differ by up to 0.39 eV, or 11% of its mean size."}}, "decomposition_in_the_gas": {"method": "Single points in Gaussian bases in our DFT code, on PBE0-D3(BJ) structures, for the single steps that a search with the learned potential OrbMol-v2 found likeliest. Saddles have transition-state theory's rates, and bonds that break without one a ceiling, from rejoining at every collision. The rates are for 10 Pa of the vapour in 100 Pa of N2, and are forward ones alone, so less is lost where the products rejoin. Surfaces, chains and routes of several steps aren't counted, and can be far faster. Against 5 measured rates of silanes' and aluminium alkyls' eliminations at high pressure, the rates were off by a mean factor of 18.1 in ωB97M-V, 19.8 in PBE0-D3(BJ) and 86.0 in r²SCAN-D4. As free-energy barriers, in ωB97M-V, 8 differences between them of over 0.2 eV (0.68 on average) were 29% off, and 100% had the right sign. So ωB97M-V missed our pass mark (tenfold, with differences under 50% off and 85% right in sign). No transition metal's rate was checked, nor the slowing at low pressure. These rates aren't in the simulation.", "MoCl5": {"fastest_at_400_°C": "MoCl5 → MoCl4 + Cl", "log10 of a ceiling on the calculated channels' forward rate per second at 200, 300 and 400 °C": {"ωB97M-V": [-2.2, 0.4, 2.0], "PBE0-D3(BJ)": [-3.7, -0.8, 1.1], "r²SCAN-D4": [-5.9, -2.4, -0.1], "ωB97M(2)": [-4.0, -1.0, 0.9], "CCSD(T)": [-3.0, -0.3, 1.5]}}, "B2H6": {"fastest_at_400_°C": "BH3 → BH + H2", "doubts": ["These are the rates of the route through single BH3 alone, and neither the vapour's rate nor a ceiling on it: at 300 °C it's mostly oligomers, which may decompose far faster by themselves.", "The splitting of B2H6 isn't counted as decomposition. In ωB97M-V, under 0.1% of the formula units in 10 Pa are single BH3 at 100 °C, and 12.3% at 400 °C. The total lacks their reactions with each other, and the oligomers' own channels."], "log10 of the calculated channels' forward rate per second at 200, 300 and 400 °C": {"ωB97M-V": [-31.9, -23.5, -17.6], "PBE0-D3(BJ)": [-34.6, -25.7, -19.4], "r²SCAN-D4": [-33.9, -25.1, -19.0], "ωB97M(2)": [-32.9, -24.3, -18.2], "CCSD(T)": [-30.6, -22.4, -16.6]}}}}, "simulated_growth": {"about": "Simulated every 25 °C. Growth is the metal's atoms a nm² in the last cycle, and counts from 0.15. It's unlimited, as in chemical vapour deposition, if it's over 30 or if a dose of the precursor by itself still deposits over a quarter as much after 200 to 1,900 s of it, on the shared steps, which lack any traps or routes that this cycle's add. That deposit may then still be changing, by tenfold or more. What one reactant deposits otherwise is named at about that share, and etching is a net loss of the metal. Such rates assume an endless supply of gas. Self-limited growth needn't be saturated, since the cycle may clear the residues that stop a reactant by itself. A window is where growth is self-limited, the metal's share of the deposit is within 9 at.% of the film's, the precursor doesn't go on depositing with its residues, and no foreign solid is named. One is named only if it's favoured at the end of every dose (in unlimited growth, of the precursor's), among the elements and the incomplete set of compounds, nearly all binary, that were calculated. The face also has to hold over one atom a nm² of each of its foreign elements, even if only in whole ligands, so a solid may be favoured within a window too. Of several, the one that gains most for each of its atoms is named, though another may be more stable. Where the cycles swing, and no solid passes that test in all of them, one that passes it in over half of them is named. All four functionals put every checked deposition from a halide, a carbonyl or RuO4 too far uphill, by about half of its enthalpy's mean size, so a lack of growth, or etching, may be false even where they agree.", "doubt": "MoCl4 leaves as fast as its vapour pressure in the model allows at 50 to 75 °C in optB88-vdW. That rate is an upper bound, and the pressure can be several powers of ten off, so any etching, onset or end of growth there is unsure. Whether rev-vdW-DF2 has a window rests on which adsorbates are assumed to crowd each other.", "rev-vdW-DF2": {"outcomes": {"50 to 250 °C": "no growth of Mo", "275 to 650 °C": "self-limited growth"}, "°C": [100, 150, 200, 250, 300, 350, 400], "Mo in a cycle": [0, 0, 0, 0.09], "Mo from the precursor alone": [0, 0, 0, 0, 0, 0, 0], "at_250_°C_where_the_cycles_give_no_growth": {"left_on_each_nm2": {"B*": 24, "Cl*": 6.9}, "most_limiting_step": "MoCl* → Mo* + Cl*, in the dose and purge of MoCl5. Its barrier on the bare face is 0.09 eV. Made ten times faster both ways, it raises the growth a few cycles later from 0.09 to 0.15, the most of 13 tried that pile up no residue. Over the last 20 of 200 more cycles the mean growth is 0.15 with that haste, and 0.09 without. It makes a bare adatom, which real growth may not need."}}, "r²SCAN+rVV10": {"outcomes": {"50 to 275 °C": "no growth of Mo", "300 to 650 °C": "self-limited growth"}, "°C": [100, 150, 200, 250, 300, 350, 400], "Mo in a cycle": [0, 0, 0, 0], "Mo from the precursor alone": [0, 0, 0, 0, 0, 0, 0], "at_275_°C_where_the_cycles_give_no_growth": {"left_on_each_nm2": {"B*": 24, "Cl*": 7.3, "H*": 0.3}, "most_limiting_step": "BH3(g) → BH3*, in the dose and purge of B2H6. Its barrier on the bare face is 0.00 eV. Made ten times faster both ways, it raises the growth a few cycles later from 0.12 to 0.19, the most of 12 tried that pile up no residue. Over the last 20 of 200 more cycles the mean growth is 0.19 with that haste, and 0.12 without."}}, "optB88-vdW": {"°C": [100, 150, 200, 250, 300, 350, 400], "Mo in a cycle": [0, 0, 0, 0.037], "Mo from the precursor alone": [0, 0, 0, 0, 0, 0, 0], "where_the_layer_swings_from_cycle_to_cycle_so_that_the_last_ones'_mean_is_given": "50 to 75 °C", "at_275_°C_where_the_cycles_give_no_growth": {"left_on_each_nm2": {"B*": 24, "Cl*": 6.6}, "most_limiting_step": "Cl* + B* → BCl*, in the dose and purge of MoCl5. Its barrier on the bare face is 1.11 eV. Made ten times faster both ways, it raises the growth a few cycles later from 0.12 to 0.51, the most of 14 tried that pile up no residue. Over the last 20 of 200 more cycles the mean growth is 0.51 with that haste, and 0.12 without."}}, "RPBE": {"outcomes": {"50 to 200 °C": "no growth of Mo", "225 to 550 °C": "self-limited growth", "575 to 650 °C": "etching"}, "°C": [100, 150, 200, 250, 300, 350, 400], "Mo in a cycle": [0, 0, 0.062], "Mo from the precursor alone": [0, 0, 0, 0, 0, 0, -0.21], "at_200_°C_where_the_cycles_give_no_growth": {"left_on_each_nm2": {"B*": 24, "Cl*": 6.4}, "most_limiting_step": "MoCl* → Mo* + Cl*, in the dose and purge of MoCl5. Its barrier on the bare face is 0.14 eV. Made ten times faster both ways, it raises the growth a few cycles later from 0.062 to 0.11, the most of 19 tried that pile up no residue. Over the last 20 of 200 more cycles the mean growth is 0.11 with that haste, and 0.062 without. It makes a bare adatom, which real growth may not need."}}, "rev-vdW-DF2, if every adsorbate crowds every other": {"50 to 75 °C": "no growth of Mo, with solid MoCl2 favoured", "100 to 225 °C": "no growth of Mo, with solid MoB favoured", "250 °C": "no growth of Mo, with solid MoB2 favoured", "275 to 425 °C": "no growth of Mo", "450 to 650 °C": "self-limited growth"}, "rev-vdW-DF2, if a metal atom can join or leave the film with one halogen, as at a kink": {"50 to 225 °C": "no growth of Mo", "250 to 650 °C": "self-limited growth"}}, "one_simulated_cycle": {"about": "Cycle 3 of rev-vdW-DF2's simulation at 350 °C, on each nm². Only the largest amounts are given.", "doses": [{"dose": "MoCl5", "gases_given_off_less_taken_up": {"MoCl5(g)": -210, "MoCl4(g)": 210, "Cl2(g)": 76, "BCl3(g)": 24}, "left_after_its_purge": {"Cl*": 11, "BCl3*": 0.052}}, {"dose": "B2H6", "gases_given_off_less_taken_up": {"H2(g)": 39, "B2H6(g)": -12, "BH3(g)": -2.9, "BCl3(g)": 1.3, "BHCl2(g)": 0.57, "BH2Cl(g)": 0.039}, "left_after_its_purge": {"B*": 24, "Cl*": 5.8}}]}, "simulated_window_up_to_400_°C": {"rev-vdW-DF2": "275 to 400 °C", "r²SCAN+rVV10": "300 to 400 °C", "optB88-vdW": "300 to 400 °C", "RPBE": "225 to 400 °C", "agreement": "All have one, and share 300 to 400 °C.", "rev-vdW-DF2, if every adsorbate crowds every other": "none", "rev-vdW-DF2, if the steps whose tops weren't found have no barrier": "275 to 400 °C", "rev-vdW-DF2, if a metal atom can join or leave the film with one halogen, as at a kink": "250 to 400 °C", "caveat": "Within rev-vdW-DF2's window, a long dose of the precursor by itself favours solid MoCl2. It might go on decomposing on that solid, which the model can't show, so a real window may end far lower.", "solids_within_a_cycle": "At 350 °C rev-vdW-DF2 favours solid MoCl2 after MoCl5, by 0.40 eV an atom; and B after B2H6, by 2.55 eV an atom. The model keeps such atoms on top, for another dose to remove, so a real film may be less pure, or that solid."}}